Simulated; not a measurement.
{"property": "adsorption energy", "adsorbate": "HfCp2Cl2", "adsorbate_name": "dichlorobis(cyclopentadienyl)hafnium", "adsorbate_formula": "C10H10Cl2Hf", "surface": "bare θ-TaN(0001), ending in Ta", "series": ["Adsorption of compounds of Hf on bare θ-TaN(0001), ending in Ta, changing the ligands"], "definition": "The energy of the slab with one adsorbate, less those of the relaxed clean slab and the free adsorbate, so that a negative one means binding. It has no zero-point, thermal or spin–orbit term.", "method": "Plane-wave PAW DFT, with a dipole correction and Gaussian smearing of 0.2 eV, extrapolated to none. r²SCAN+rVV10 relaxed the slabs at a cutoff of 570 eV with a shifted 2×2 mesh, and their energies are single points with a shifted 3×3 mesh. rev-vdW-DF2 and vdW-DF2 each relaxed the lowest structure and its references again, with no search of its own (so a looser form may be lower in it) and with the slab scaled to its own lattice, at 510 eV (570 for vdW-DF2). The free adsorbate is in a box, at Γ with 0.01 eV of smearing, relaxed from a conformer that the learned potential OrbMol chose. The DFT code's cutoffs are the middle of a smooth edge, and its single points have its search for lower electronic states. The slab's runs have no spin.", "slab": "The slab was cut from the bulk crystal, with 7 atomic layers, and Ta outermost on both sides. The lowest 3 are held at the bulk's places. Its cell has 48 Ta and 36 N, and one adsorbate on one side, which is 1.12 per nm².", "search": "The learned potential PET-MAD with D3 and another learned potential proposed poses from 240 starts and 48 further moves. DFT took a few steps in 16 trials, and went on to relax 6. The search was for the whole molecule, and didn't look for its reactions, whose products may lie much lower. A further search with PET-MAD, from 80 more starts, let the molecule's ligands slip on its metal, and DFT's trials include its best whole poses. Starts were put in contact, so a barrier may lie between the gas and a structure here.", "known_errors": "Against 5 measured energies of small molecules on RuO₂, IrO₂ and TiN, r²SCAN+rVV10 failed our check. It missed them by 0.47 eV on average (41% of their mean), mostly binding too strongly. The other methods' errors in the energies were 31% in rev-vdW-DF2, 17% in vdW-DF2 and 36% in RPBE. None of those adsorbates had Cl or Hf. Against the RPA on its own structures, on Cu, Ru, Mo and TiN, r²SCAN+rVV10 bound molecules more strongly by 0.42 eV on average (44%, in 38 cases), and atoms and radicals by 0.45 eV (12%, in 17). rev-vdW-DF2 did so by 21% and 13%. In 70 random cases, two searches that were at least as thorough as this one differed by over 0.05 eV in five (by up to 1.2 eV, or about 50%), and in a sixth only one of them found a minimum with the molecule whole. So a lower structure is missed in a few per cent or more. In 25 cases, 1.3 to 2 times the area moved the energy by 0.02 eV on average (1%), and 0.19 at most. On ten metallic faces two more held layers moved CO's and O's energies by 0.06 eV on average (2%), and by 0.13 at most.", "notes": ["A ligand has slipped or loosened, so that 6 of the molecule's 10 Hf–C bonds are still near a normal length.", "θ-TaN has the structure of WC, and isn't the usual hexagonal phase, ε. Barrier films are mostly cubic or amorphous.", "The energies here count from a higher, metastable form."], "doubts": ["Some of these results are doubtful; see the notes after them."], "adsorption_energy_eV": {"r²SCAN+rVV10": -3.42, "rev-vdW-DF2": -2.8, "vdW-DF2": -1.34}, "agreement": "The 3 functionals agree on the sign. They span 2.08 eV, or 61% of r²SCAN+rVV10's value.", "lower_product_from_another_start": {"about": "So in r²SCAN+rVV10 the whole adsorbate is at best metastable. The barrier to this wasn't calculated and may be high, and other products may lie lower.", "binding": "It is split into C10H10ClHf (bonded to the surface's Ta) and Cl (bonded to the surface's Ta). Within the adsorbate 1 Hf–Cl bond opened.", "energy_from_the_same_zero_eV": {"r²SCAN+rVV10": -4.79, "rev-vdW-DF2": -4.23, "vdW-DF2": -1.97}}, "in_r²SCAN+rVV10": {"geometry": {"about": "A bond here is a distance within 0.4 Å of the sum of two covalent radii, or 0.3 Å with H.", "binding": "2 of its C are each bonded to 1 Ta of the surface; 2 of its C are each bonded to 2 Ta of the surface; 1 of its C is bonded to 3 Ta of the surface; 2 of its H are each bonded to 1 Ta of the surface. Within the adsorbate 3 Hf–C bonds opened.", "bonds_to_the_surface": {"adsorbate C (which had bonds to 2 C, 1 H and 1 Hf) to surface Ta (which had 3 N among its neighbours)": {"ang": [2.1, 2.26, 2.33, 2.35, 2.41, 2.41, 2.43, 2.45, 2.5], "bond_index_ICOBI": [0.64, 0.3, 0.4, 0.4, 0.28, 0.32, 0.28, 0.32, 0.27]}, "adsorbate H (which had bonds to 1 C) to surface Ta (which had 3 N among its neighbours)": {"ang": [2.02, 2.25], "bond_index_ICOBI": [0.13, 0.06]}}, "height_of_its_lowest_C_over_the_outermost_Ta_ang": 1.74, "its_most_changed_bonds_free_and_adsorbed_ang": {"Hf–C": [[2.507, 3.809], [2.519, 3.787], [2.525, 3.353], [2.492, 2.946]], "C–C": [[1.408, 1.556], [1.413, 1.549], [1.408, 1.519], [1.421, 1.523]], "C–H": [[1.079, 1.171], [1.077, 1.12], [1.079, 1.095], [1.078, 1.093]]}, "largest_move_in_the_slab_but_for_H_ang": {"Ta": 0.06}, "shortest_distance_to_its_periodic_images_ang": 3.69}, "parts_of_the_energy_eV": {"straining_the_slab": 0.15, "straining_the_adsorbate": 5.5, "between_its_periodic_images_without_the_slab": -0.03, "joining_the_two_in_those_shapes": -9.04}, "rVV10's_term_within_the_whole_eV": -0.95, "bader_charges_e": {"net_on_the_adsorbate's_atoms": -1.73, "at_its_closest_bonds_before_and_after": {"adsorbate C (which had bonds to 2 C, 1 H and 1 Hf)": [-0.14, -0.3], "adsorbate H (which had bonds to 1 C)": [0.04, -0.02], "surface Ta (which had 3 N among its neighbours)": [0.79, 1.26]}}, "dipole_of_the_free_adsorbate_debye": 4.33, "work_function_clean_and_covered_eV": [5.23, 3.75], "d_band_centre_of_the_clean_site_from_the_fermi_level_eV": {"Ta": 1.42}, "other_relaxed_structures": [{"binding": "2 of its C are each bonded to 1 Ta of the surface; 2 of its C are each bonded to 2 Ta of the surface; 1 of its C is bonded to 3 Ta of the surface; 2 of its H are each bonded to 1 Ta of the surface. Within the adsorbate 2 Hf–C bonds opened.", "closest_bonds": ["adsorbate C (which had bonds to 2 C, 1 H and 1 Hf) to surface Ta (which had 3 N among its neighbours), 2.10 Å", "adsorbate C (which had bonds to 2 C, 1 H and 1 Hf) to surface Ta (which had 3 N among its neighbours), 2.25 Å"], "energy_from_the_same_zero_eV": -3.36}, {"binding": "Its Hf is bonded to 1 Ta of the surface; 2 of its Cl are each bonded to 3 Ta of the surface; 1 of its H is bonded to 1 Ta of the surface; 1 of its C is bonded to 1 Ta of the surface.", "closest_bonds": ["adsorbate Hf (which had bonds to 10 C and 2 Cl) to surface Ta (which had 3 N among its neighbours), 3.10 Å", "adsorbate Cl (which had bonds to 1 Hf) to surface Ta (which had 3 N among its neighbours), 2.55 Å"], "energy_from_the_same_zero_eV": -3.25}], "structure": {"about": "In Å, from the slab's nearest atom, with z along the outward normal.", "cell_ang": [[10.15, 0.0, 0.0], [-5.075, 8.79, 0.0], [0.0, 0.0, 30.0]], "adsorbate": ["Hf 0.32 0.08 4.35", "C -0.28 0.22 2.24", "C -1.72 0.05 1.69", "C -2.40 1.36 2.04", "C -1.32 2.40 1.81", "C 0.05 1.66 1.88", "H 0.49 -0.58 1.87", "H -2.28 -0.84 2.09", "H -2.99 1.42 2.95", "H -1.45 3.29 2.44", "H 0.86 2.12 2.44", "C -0.47 -2.24 3.95", "C 0.86 -2.34 4.41", "C 0.90 -1.86 5.74", "C -0.42 -1.47 6.11", "C -1.26 -1.70 4.99", "H -0.83 -2.55 2.97", "H 1.70 -2.68 3.83", "H 1.78 -1.78 6.36", "H -0.72 -1.04 7.05", "H -2.32 -1.49 4.95", "Cl 2.59 0.63 4.16", "Cl -0.87 1.82 5.37"], "nearest_atoms_of_the_slab": ["Ta 0.00 0.00 0.00", "Ta -2.58 1.48 -0.05", "Ta -2.54 -1.47 -0.05", "Ta -0.01 2.96 -0.06", "Ta -2.54 4.44 -0.05", "Ta 2.56 -1.48 -0.06", "Ta 0.02 -2.93 -0.08", "Ta 2.60 1.49 -0.05", "N -1.69 0.01 -1.51", "N -1.69 2.96 -1.51", "N 0.85 1.47 -1.50", "N 0.85 -1.45 -1.51", "Ta -5.12 0.01 -0.06", "Ta -5.12 2.96 -0.04", "Ta 2.55 4.43 -0.07", "Ta 0.01 5.88 -0.06"]}}, "as_the_other_functionals_relaxed_it": {"rev-vdW-DF2": {"lattice_longer_by_percent": 0.3, "bond_from_its_C_to_Ta_ang": 2.11}, "vdW-DF2": {"lattice_longer_by_percent": 2.7, "binding": "3 of its C are each bonded to 1 Ta of the surface; 2 of its C are each bonded to 2 Ta of the surface; 1 of its H is bonded to 1 Ta of the surface. Within the adsorbate 3 Hf–C bonds opened.", "bond_from_its_C_to_Ta_ang": 2.16}}, "orbital_levels_from_the_vacuum_eV": {"about": "An empty level within 1.2 eV of the vacuum is left out.", "r²SCAN+rVV10": {"free_adsorbate": {"highest_filled": -6.08, "lowest_empty": -2.2}}}, "notes_on_the_results": {"doubts": ["It counts as whole, but has 4 Hf–C bonds stretched by over 18%, and so has gone part of the way to a reaction."]}, "runs_below": "They are those on the slab with its adsorbate, and any that ran out of memory. The references' had like inputs, and are left out with their warnings. The first steps were stopped after six on purpose, which the DFT code can call a failure.", "run_times": ["relaxations with a learned potential, and not DFT (107 atoms): 33 s on one shared H100.", "search for poses with the learned potential PET-MAD-S 1.6.0 and D3, 2 runs (107 atoms): 1,078 to 1,289 s each on 16 vCPUs (AMD EPYC).", "r²SCAN+rVV10 first steps from several poses in the DFT code, 5 runs (107 atoms): 591 to 3,043 s each on 8 vCPUs (AMD EPYC, Intel Xeon).", "r²SCAN+rVV10 relaxation, 7 runs (107 atoms): 214 to 3,235 s each on 8 vCPUs (AMD EPYC, Intel Xeon).", "run in the DFT code that needed more memory, 2 runs: 762 to 804 s each on 8 vCPUs (AMD EPYC).", "r²SCAN+rVV10 single point (107 atoms): 624 s on 16 vCPUs (AMD EPYC).", "r²SCAN+rVV10 single point, 3 runs (107 atoms): 1,264 to 2,385 s each on 8 vCPUs (Intel Xeon).", "rev-vdW-DF2 relaxation, 2 runs (107 atoms): 350 to 1,421 s each on 8 vCPUs (AMD EPYC, Intel Xeon).", "rev-vdW-DF2 single point, 2 runs (107 atoms): 170 to 179 s each on 8 vCPUs (AMD EPYC, Intel Xeon).", "vdW-DF2 relaxation, 2 runs (107 atoms): 1,267 to 1,566 s each on 8 vCPUs (AMD EPYC).", "vdW-DF2 single point, 2 runs (107 atoms): 268 to 412 s each on 8 vCPUs (AMD EPYC, Intel Xeon)."]}